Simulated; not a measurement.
{"formula": "Ti2TeS2", "space_group": "P2_1/m", "property": "magnetic ground state among collinear orders", "method": {"name": "r²SCAN", "program": "dft", "known_error": "On metals with no moment on V to Ni or in an f shell in our tests, it told rightly whether a magnet has a net moment or is an antiferromagnet in 4 of 7, gave moments to 7 of 18 that have no magnetic order, and made weak magnets' moments several times too large. Its competing phases and elements may have used any of our builds. Put on one zero, their energies agreed within 0.13 meV per atom in nine of ten, but about one magnetic run in fifty ended in another state."}, "notes": ["The moments are spins alone, and a site's is that within a sphere whose radius is about 0.4 of its atom's shortest bond.", "A label such as Ti1 counts that element's sites, in the structure's order.", "The values with spin–orbit coupling rest on a further run, with no atom moved and the spins started along c. All the others leave it out.", "Without a U, r²SCAN can turn an insulating sulfide or selenide with moments into a metal, as r²SCAN did GaV₄S₈ in our tests, though most such metals had no gap in HSE06 either.", "r²SCAN can give a metal moments that are too large, or that the real one lacks, and can choose the wrong order."], "caution": "Some of these results are doubtful; see the notes after them.", "structure": {"cell": {"a": 6.581, "b": 3.672, "c": 9.475, "beta": 108.64}, "sites": [["Ti", "2e", 0.1302, 0.25, 0.1382], ["Ti", "2e", 0.3159, 0.25, 0.5093], ["Te", "2e", -0.0044, 0.25, 0.6681], ["S", "2e", 0.5015, 0.25, 0.3303], ["S", "2e", 0.7624, 0.25, 0.9806]], "relaxed_in": "r²SCAN", "starting_structure": "a calculated one from the Open Quantum Materials Database"}, "values": {"magnetic_order": "ferrimagnetic", "kind_of_order_is_decided_in_this_method": false, "net_moment_μB_per_formula_unit": 0.24, "magnetisation_T": 0.026, "site_moments_μB": {"Ti1": -0.52, "Ti2": 0.67}, "spin_polarisation_at_fermi_level_percent": -8, "with_spin_orbit": {"sizes_of_spin_moments_μB": {"Ti": {"from": 0.51, "to": 0.66}}, "net_spin_moment_μB_per_formula_unit": 0.23}, "without_it_on_the_same_k_points": {"sizes_of_spin_moments_μB": {"Ti": {"from": 0.51, "to": 0.66}}, "net_spin_moment_μB_per_formula_unit": 0.24}, "list_of_orders": [{"order": "parallel spins (0.7 μB on Ti)", "energy_meV_per_magnetic_atom": 0}, {"order": "the ground state's order (spins opposed in none of the Ti2–Ti2 pairs at 3.10 Å, all of the Ti1–Ti2 pairs at 3.43 Å, none of the Ti2–Ti2 pairs at 4.50 Å, all of the Ti1–Ti2 pairs at 5.38 Å and none of the Ti1–Ti1 pairs at 7.40 Å)", "energy_meV_per_magnetic_atom": 1.5}, {"order": "spins opposed in none of the Ti2–Ti2 pairs at 3.10 Å, all of the Ti1–Ti2 pairs at 3.43 Å, all of the Ti2–Ti2 pairs at 4.50 Å, none of the Ti1–Ti2 pairs at 5.38 Å and none of the Ti1–Ti1 pairs at 7.40 Å", "energy_meV_per_magnetic_atom": 2.8}, {"order": "spins opposed in all of the Ti2–Ti2 pairs at 3.10 Å, all of the Ti1–Ti2 pairs at 3.43 Å, none of the Ti2–Ti2 pairs at 4.50 Å, all of the Ti1–Ti2 pairs at 5.38 Å and all of the Ti1–Ti1 pairs at 7.40 Å (0.2 μB on only half of the Ti)", "energy_meV_per_magnetic_atom": 65}]}, "ground_state": {"method": "r²SCAN", "program": "dft", "energy_above_hull_meV_per_atom": 53}, "notes_on_the_results": {"notes": ["By their coarse meshes of k-points, the list's energies can be several meV off.", "The polarisation is averaged over about 0.1 eV, and is negative since it favours the minority spin.", "The magnetic order is undecided, since the lowest states are too close to rank with confidence. One of them has a net moment of 2.0 μB per formula unit, and the values are for another. Spins are parallel out to 3.21 Å, and opposed in all of the Ti1–Ti2 pairs at 3.33 Å and in none of the Ti1–Ti1 pairs at 3.67 Å.", "This is the lowest state found from 27 collinear starts. The list's distances and energies, per Ti, are from rougher runs with fewer k-points, on the structure relaxed from parallel spins. With the two compared states relaxed and with the full k-points, this state lies 2.8 meV per Ti below parallel spins. The list leaves out further states, from +5.4 up."]}}